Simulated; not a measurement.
{"formula": "Mg3CoPd12", "space_group": "P4/mmm", "property": "Bader charges", "method": {"name": "r²SCAN, with Bader's analysis of the density", "program": "our DFT code", "known_error": "In our tests on over 100 crystals, our DFT code's and VASP's mean charges of an element differed by 0.01 e in the median, and by about 0.3 e at most, in perchlorates, where our DFT code's match a calculation with all the electrons."}, "notes": ["Sites are numbered by element in the order of the structure's list, and are given only where an element's atoms differ by 0.05 e or more.", "A Bader charge is not an oxidation state: in a salt it's usually smaller, and in an alloy it also counts how the atoms share the space.", "Our own script averages the atoms' charges, and gives any maximum of the density on a bond between two like atoms of a non-metal or metalloid to those atoms.", "Electrons between the atoms, as in an electride, count as an atom's unless the density has a maximum there.", "The remaining notes are on the crystal's structure and ground state.", "r²SCAN puts the magnetic metals Cr, Fe and Co too low in energy beside many of their compounds, so one that has been made can seem unstable, most of all where that element is among its competing phases.", "r²SCAN can give a metal moments that are too large, or that the real one lacks, and can choose the wrong order."], "caution": "The crystal's structure or ground state is in some doubt; see the notes after the results.", "values": {"mean_charges_e": {"Mg": 1.62, "Co": 0.62, "Pd": -0.46}, "charges_of_unlike_sites_e": {"Pd1": -0.56, "Pd2": -0.21, "Pd3": -0.55, "Pd4": -0.53, "Pd5": -0.37}, "mean_basin_volumes_Å3": {"Mg": 5.3, "Co": 11.1, "Pd": 17.7}}, "structure": {"cell": {"a": 3.907, "c": 15.671}, "sites": [["Mg", "1a", 0, 0, 0], ["Mg", "2g", 0, 0, 0.2533], ["Co", "1b", 0, 0, 0.5], ["Pd", "1c", 0.5, 0.5, 0], ["Pd", "1d", 0.5, 0.5, 0.5], ["Pd", "2h", 0.5, 0.5, 0.2535], ["Pd", "4i", 0, 0.5, 0.1268], ["Pd", "4i", 0, 0.5, 0.3802]], "relaxed_in": "r²SCAN", "starting_structure": "a calculated one from the Alexandria database"}, "ground_state": {"method": "r²SCAN", "program": "our DFT code", "energy_above_hull_meV_per_atom": 22, "magnetic_order": "antiferromagnetic"}, "notes_on_the_results": {"notes": ["The remaining notes are on the crystal's structure and ground state.", "In its magnetic order, a distortion strains the crystal by up to 0.2%, which is averaged out in the structure that is given."]}, "run_times": {"this_property": ["Our DFT code, r²SCAN single point with Bader charges (32 atoms, 432 k-points, spin-polarised): 4.2 min on 16 vCPUs (Intel Xeon)."]}}